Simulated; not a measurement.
{"film": "NiAl", "face": "NiAl(110)", "precursor": "Ni(acac)2", "co_reactants": ["AlI3", "H2"], "abbreviations": {"Hacac": "acetylacetone (enol), C5H8O2", "acac": "acetylacetonate, C5H7O2"}, "about": "A calculated cycle of thermal atomic layer deposition (ALD), in growth on one face of the film itself, so it says nothing of nucleation on another material. Its values are calculated, and use a measurement only where they say so. The precursor and the process may never have been tried, and volatility wasn't calculated. * marks an adsorbed species, (g) a gas and (s) a solid. Formulas show which atoms are joined, and no multiple bonds.", "caveat": "In rev-vdW-DF2's tests of this slab with Cl, CO and an adatom, a finer k-mesh than the energies' moved an energy of adsorption by up to 0.02 eV (1.2%), a wider cell (where the site was the same) by 0.01 eV (1.1%), and more held layers by 0.04 eV (2.9%), where the percentages are of those energies' mean size.", "series": ["Thermal ALD on NiAl(110) with AlI3 and then H2, in which the metal's precursor changes", "Thermal ALD on NiAl(110) from Ni(acac)2, in which the co-reactant changes", "Thermal ALD from Ni(acac)2 and AlI3 and then H2, in which the film or its face changes"], "conditions": "Ni(acac)2 at 10 Pa for 2 s, then AlI3 at 100 Pa for 10 s, then H2 at 100 Pa for 10 s, each followed by 5 s in vacuum. Single AlI3 units are in equilibrium with larger molecules, which are taken to land as such units with no barrier.", "method": {"slab": "The slab was cut from the crystal at rev-vdW-DF2's lattice (a = 2.881 Å), and is 6.2 Å thick, with its lowest 50% of atoms held and Al and Ni outermost. In rev-vdW-DF2 it had the lowest surface energy of 8 endings of 5 low-index faces that aren't polar, each in its smallest cell, at chemical potentials midway between those of the film's equilibria with its two neighbouring solids.", "dft": "Plane-wave PAW DFT in our DFT code. Each adsorbed fragment and each step was calculated alone on a slab about 11 to 14 Å wide. Learned potentials proposed poses and paths, and rev-vdW-DF2 gave the structures and the adsorbates' harmonic vibrations. r²SCAN+rVV10, optB88-vdW and RPBE are single points on those. optB88-vdW is close kin to rev-vdW-DF2, so their agreement shows little. RPBE has no dispersion, and can leave a molecule unbound on those structures, which acts as a false barrier to its landing, so its kinetics means little for bulky precursors.", "network": "The steps were listed by rule: the loss of each ligand, the scissions of small fragments, chosen transfers of H and of ligands, and the ways to volatile products. A step outside that list may be faster. A metal complex or silane that any of our cycles doses is taken only in the pose in which it lands, even where a step makes it on the face. Some have a form that is lower by 0.2 to about 2 eV, so such a step can be far too slow. A larger ligand breaks down only by the one or two routes that a rough search with the learned potential PET-MAD found easiest, and takes H in one order. That choice matters: for one Ru precursor, adding other cycles' carbon fragments cut the growth 7 to 600 times, and the precursor's own deposition thousands of times. The co-reactant by itself runs on all this cycle's steps, which depend on the precursor's ligands, so its own deposit, and whether growth counts as self-limited, can differ greatly between cycles on one face.", "rates": "Harmonic transition-state theory, on the adsorbates' own modes less a saddle's lowest, with those under 50 cm⁻¹ raised to that, and ideal gases with their full entropy. There's no tunnelling, and equivalent paths count once. Diffusion and a molecule's landing in its adsorbed state are assumed to have no barrier. An atom joins or leaves a solid, with no barrier, as a bare adatom. On a flat face a lone one usually lies well above the solid, so the last ligand may leave more easily at a real step or island. A metal atom can also do so with one of the face's O, as at a kink, and in a further run with one halogen. Either can give etching, which may or may not be real. Where DFT's layers of a compound film's own elements, or of Al or Zn, gather into islands, atoms also pass straight between those and the solids, which can speed etching as well as growth, though a step's values are a lone adatom's. Other atoms first have to leave theirs.", "simulation": "Our own mean-field rate equations, with 15 sites a nm² and nothing fitted to measurements, ran from the clean face for up to 100 cycles. Residues can go on building up for thousands, so even a growth that isn't marked as still changing may later fall, or stop. By-products never return, one with a metal, Si or B but no C or H leaves no faster than its vapour pressure in that functional allows (where it isn't also a reactant, and the calculated solids and 100 Pa of O2 can make it up; RPBE's is often many powers of ten above the others', and can give false etching), and the face keeps its structure. In a cycle, residues stay on top and block the face, and a solid that their chemical potentials favour is only noted. The precursor was also run by itself, on the steps that all its cycles on this face share, and once more with its metal's carbides, nitrides, oxides and phosphides free to grow and one atomic layer of the film within reach. Any carbon of its own can also become graphite, with no barrier, in a third such run, and in no other. In those three its own O, and its N except on a nitride, are crowded as its other fragments are. No other solid has a surface of its own, so the model can miss the growth of an oxide that ends a real window. The cycles ended sooner only where they repeated exactly, or were very slow to integrate. Any others are marked as still changing if their deposit varied by over 5% plus 0.005 atoms a nm² in the last 30, unless they swing. A swing's mean can depend on the time steps. The metal and each calculated compound of the film's two elements can grow, with no barrier to nucleation or to mixing, though a bare metal atom reaches a compound only through its pure solid, and one atomic layer of the earlier film can react in each cycle, or in the whole of a reactant's run by itself. Many windows rest on that depth. Bare foreign adatoms that are under 1e-20 a site name no solid, unless the face also holds islands of them, or bare carbon chains.", "crowding": "A fragment's binding weakens as in DFT's layers of it, or of one with the same two or more atoms other than H, and steeply beyond the densest, which a small cell can make too sharp for a large ligand. Any other, and NH3, is raised by the layer's spreading pressure times its van der Waals footprint, and if it's volatile by at most its binding. Any attraction in DFT's layers is left out, unless single atoms gather into islands. A gas with a calculated vapour pressure counts as volatile above 1e-4 Pa, a sharp switch that can itself start or stop the growth. Only this cycle's own layers lend their curves, so another cycle on this face may crowd the same fragment differently. A molecule that may lie on top of the layer takes almost no room, so one that evaporates slowly can pile up past a layer. A metal complex's saddle is raised as its reactants are, and any other by the mean of its two sides. There are no hydrogen bonds between unlike species, so NH3 and H2O are hindered too much. In 5678 of our rev-vdW-DF2 calculations of a fragment or a saddle in a layer of another, made after this rule was chosen, the mean rise was 0.52 eV, and 0.80 eV by this rule, whose mean error was 0.50 eV (77% of the rises' mean size). 40% of those layers were of O, CO, Cl or F, and 75% on pure metals. A full layer can jam, since a step's products need their whole size in it, which can give a false lack of growth. Growth can be very sensitive to those sizes: making one residue 7% smaller cut one cycle's a hundredfold, and giving fragments that differ only in H their own sizes, in place of one, moved some onsets by over 200 K, in several functionals alike. The model also assumes that H crowds only H, that bare metal atoms crowd only each other, that a co-reactant's own O, N, halogen, Si, B, Al or Zn species crowd only each other (but for O beside a halide or oxide precursor), and that all the rest crowd each other. In DFT's layers those groups do crowd each other. The assumption stands in for a real layer's defects and for reactions on top of it, so the groups' amounts can add up to more than a real face holds. One further run has a single group. Where a layer was calculated in two cells, and its lone fragment binds more strongly in the wider one than in the narrower, that gain is left out, as is any smaller repulsion."}, "checks_against_measurements": ["This model missed our pass mark against published processes (70% of each outcome right, and temperatures within 50 K, better than guessing their median and 75% in order). So did an earlier version, whose cases guided its changes. It ran at its own doses, on flat faces, and is fitted to no case, but wasn't built blind to any. Growth counted, self-limited or not, at any temperature that the paper tried, unless one foreign solid stayed favoured. The figures are rev-vdW-DF2's. Its new cases are too few for a pass. Of 6 processes that grew the metal, it grew it in 3, but all of those are just old cases with one more dose. In 6 that grew an oxide or a nitride, it grew no metal, but nothing else either. For 7 precursors, its temperatures of decomposition were a mean 219 K from the published ones (42% of the absolute temperature; +162 K with its sign), or 120 K (23%; +40 K) if their carbon can become graphite, against 85 K for guessing their median. Many of the published ones are only upper bounds, and one is disputed. On the old cases, which are no test of the changes, it grew the metal in 19 of the 24 that did (RPBE in 4, and rev-vdW-DF2 in 2 if every adsorbate crowds every other), and wrongly in 3 of the 11 that didn't. It was off by 78 K (16%; +58 K) in 18 lowest reported temperatures of growth, against 47 K for guessing, and by 267 K (50%; +255 K) in 8 of decomposition, or 126 K (24%; +37 K) with graphite, against 86 K. Temperatures outside 50 to 650 °C count as those ends, and without graphite 9 of the 15 precursors didn't decompose below 650 °C. Most of the processes that grew the metal burn the ligands of Ru, Rh or Ir, and none confirms the model's growth from a chloride, or of a silicide or an aluminide.", "Against the tabulated enthalpies of 26 whole reactions of 12 precursors (halides, carbonyls and RuO₄), for each molecule of precursor, the mean absolute error was 1.57 eV (47% of the mean size) in rev-vdW-DF2, 1.59 (47%) in r²SCAN+rVV10, 1.94 (57%) in optB88-vdW and 1.76 (52%) in RPBE. Every one was too far uphill in every method, so the methods' spread doesn't show this error. VASP repeated three of them in all but RPBE, and was a further 0.05 to 0.36 eV uphill (2% to 13% of the error). In rev-vdW-DF2, 93 differences between them of over 0.3 eV (5.1 on average) were 15% off, and 95% had the right sign. So rev-vdW-DF2 missed our pass mark (0.5 eV and 15%). For 3 that burn two precursors' ligands, the mean absolute error was 5.53 eV (8.9% of the mean size) in rev-vdW-DF2, 4.46 (7.1%) in r²SCAN+rVV10, 5.67 (9.1%) in optB88-vdW and 4.88 (7.8%) in RPBE. So rev-vdW-DF2 missed our pass mark (the same).", "Against 15 barriers of small molecules on Ru, Rh, Ir and NiAl, derived from measurements (three are those of functionals that match molecular beams, one of them RPBE), the mean absolute error was 0.41 eV (46% of the mean size) in rev-vdW-DF2, 0.50 (55%) in r²SCAN+rVV10, 0.35 (39%) in optB88-vdW and 0.16 (18%) in RPBE. On average rev-vdW-DF2 put the 7 from the gas 0.56 eV (77%) too low, the 5 splittings on the surface 0.29 eV (31%) too low and the 3 recombinations 0.28 eV (22%) too high. In rev-vdW-DF2, 29 differences between them of over 0.2 eV (0.87 on average) were 58% off, and 86% had the right sign. So rev-vdW-DF2 missed our pass mark (0.2 eV and 25%, with differences under 50% off and 85% right in sign). RPBE met it. Trends between faces are barely tested. No measured case had a halogen, a precursor or a large ligand, or was on Mo or a silicide.", "Against 9 binding energies of H, O and small molecules on Ru, Rh and Ir, derived from measurements, the mean absolute error was 0.33 eV (29% of the mean size) in rev-vdW-DF2, 0.49 (43%) in r²SCAN+rVV10, 0.33 (29%) in optB88-vdW and 0.29 (25%) in RPBE. In rev-vdW-DF2, all of them were too strong. RPBE's error is mostly that of NH₃ and two alkanes, which it binds too weakly or not at all. In rev-vdW-DF2, 7 differences between them of over 0.2 eV (0.61 on average) were 25% off, and 100% had the right sign. So rev-vdW-DF2 missed our pass mark (0.2 eV and 25%, with differences under 50% off and 85% right in sign). Trends between faces are barely tested. No measured case had a halogen, a precursor or a large ligand, or was on Mo or a compound."], "this_network": {"fragments": 79, "steps": {"with a saddle": 105, "with no saddle on their lowest proposed path": 5, "with an estimated top": 2, "dropped, since a fragment of theirs falls apart by itself": 2}, "layers": 14}, "how_steps_are_given": "Each functional's list is the reaction energy and the barrier (electronic, in eV), and log10 of the rate constant per second at 200, 300 and 400 °C. All are for the bare face, and count from reactants that lie apart, so crowding changes them. A rate is the constant times each reactant's coverage, and a landing's is for one site at its dose's pressure. The bonds and the prefactor are rev-vdW-DF2's, and the prefactor goes with the electronic barrier at 300 °C. The lists of fastest steps rank only scissions, chosen transfers and desorption, and not additions or most other reverse steps, which may be faster.", "cycle": {"simulation": "rev-vdW-DF2's at 500 °C", "outcome": "self-limited growth, with solid Al2O3 favoured", "its last cycle's balance for each Ni atom, to two figures, without traces but with side reactions, which an endless supply of gas can make huge": "Ni(acac)2(g) + 140 AlI3(g) + 13 H2(g) → 0.048 Ni5Al3(s) + 0.75 NiAl(s) + 140 AlI(g) + 2 CH3CCC(CH3)O(g) + 120 I2(g) + 2 H2O(g) + 23 HI(g) + 31 I(g)", "route": "One closed route along that cycle's net flows, for one unit of NiAl. Others run beside it, so its net reaction needn't be the balance.", "net": {"reaction": "Ni(acac)2(g) + AlI3(g) + 5/2 H2(g) → NiAl(s) + 2 CH3CCC(CH3)O(g) + 2 H2O(g) + 3 HI(g)", "electronic energy, and free energy at 200, 300 and 400 °C with each gas at 1 bar, in eV": {"rev-vdW-DF2": [5.18, 2.59, 2.07, 1.56], "r²SCAN+rVV10": [5.69, 3.11, 2.59, 2.08], "optB88-vdW": [5.53, 2.95, 2.43, 1.91], "RPBE": [4.32, 1.74, 1.22, 0.71]}, "agreement": "The functionals agree on the sign at 300 °C, where they differ by up to 1.37 eV, or 66% of its mean size.", "by_other_methods": {"about": "Enthalpy at 298 K, partly from measurement. The gases and the solid's free atoms are in each method, in Gaussians, with rev-vdW-DF2's vibrations. The atoms condense by their elements' measured enthalpies of sublimation (CRC Handbook, 2000), and a compound forms from its elements in rev-vdW-DF2. It has no spin–orbit coupling, whose lowering of a heavy atom would put deposition further downhill. No rate or simulation uses it. Against the tabulated enthalpies of 12 reductions of gaseous halides and oxides by H₂, the mean absolute error was 0.46 eV (20% of the mean size) in ωB97M-V, 0.55 (23%) in ωB97M(2) and 0.35 (15%) in CCSD(T). So ωB97M-V missed our pass mark (0.5 eV and 15%). On the 26 reactions by which the slabs' methods were checked, the mean absolute error was 0.72 eV (21% of the mean size) in ωB97M-V, 0.85 (25%) in ωB97M(2) and 0.32 (9.4%) in CCSD(T). On the 3 that burn ligands, the mean absolute error was 1.68 eV (2.7% of the mean size) in ωB97M-V, 1.68 (2.7%) in ωB97M(2) and 0.32 (2.1%) in CCSD(T) (on the 1 that gave a value). No scored case had Rh or Ir. The double hybrid ωB97M(2) can break down on Ni and Co complexes: it gives 4.0 eV for Ni(CO)4 → Ni + 4 CO, over twice CCSD(T)'s 1.9. No scored case had Co.", "enthalpy_at_25_°C_eV": {"CCSD(T)": 4.92, "ωB97M-V": 4.68, "ωB97M(2)": 5.37}}}, "doses": [{"dose": "Ni(acac)2", "sum": "3/2 NiAl(s) + Ni(acac)2(g) → 1/2 Ni5Al3(s) + 2 CH3CCC(CH3)O(g) + H2(g) + 2 O*", "steps": [{"step": "Ni(acac)2(g) → Ni(acac)2*", "rev-vdW-DF2": [-1.77, 0.0, 3.7, 3.7, 3.6], "r²SCAN+rVV10": [-2.35, 0.0, 3.7, 3.7, 3.6], "optB88-vdW": [-2.03, 0.0, 3.7, 3.7, 3.6], "RPBE": [0.06, 0.06, -2.0, -1.8, -1.6]}, {"step": "Ni(acac)2* → Ni(acac)* + acac*", "note": "Its lowest proposed path had no saddle. Any further barrier is the height of a pose on that path over the lowest one.", "rev-vdW-DF2": [-0.66, 0.27, 10.7, 11.3, 11.7], "r²SCAN+rVV10": [-0.26, 0.33, 10.1, 10.8, 11.2], "optB88-vdW": [-0.64, 0.24, 11.0, 11.5, 11.9], "RPBE": [-0.87, 0.38, 9.5, 10.3, 10.8], "log10_prefactor": 13.6}, {"step": "Ni(acac)* → Ni* + acac*", "rev-vdW-DF2": [0.27, 6.1, 7.3, 8.2], "r²SCAN+rVV10": [0.62, 1.03, 2.3, 4.2, 5.5], "optB88-vdW": [0.2, 0.6, 6.9, 7.9, 8.7], "RPBE": [0.46, 0.93, 3.3, 5.0, 6.2], "bonds_at_the_saddle": "Ni–O 2.27 Å", "log10_prefactor": 13.2}, {"step": "acac* → CH3C(O)CC(CH3)O* + H*", "times": "2", "rev-vdW-DF2": [-0.05, 0.6, 7.0, 7.9, 8.5], "r²SCAN+rVV10": [-0.19, 0.53, 7.8, 8.5, 9.1], "optB88-vdW": [0.07, 0.75, 5.4, 6.6, 7.4], "RPBE": [0.21, 0.84, 4.4, 5.8, 6.7], "bonds_at_the_saddle": "C–H 1.59 Å", "log10_prefactor": 13.2}, {"step": "CH3C(O)CC(CH3)O* → CH3CCC(CH3)O* + O*", "times": "2", "rev-vdW-DF2": [-0.26, 0.65, 6.2, 7.3, 8.1], "r²SCAN+rVV10": [-0.39, 0.66, 6.2, 7.3, 8.1], "optB88-vdW": [-0.27, 0.68, 6.0, 7.1, 7.9], "RPBE": [0.07, 0.99, 2.7, 4.4, 5.6], "bonds_at_the_saddle": "C–O 1.81 Å", "log10_prefactor": 13.1}, {"step": "CH3CCC(CH3)O* → CH3CCC(CH3)O(g)", "times": "2", "rev-vdW-DF2": [2.66, 2.66, -8.1, -3.3, 0.1], "r²SCAN+rVV10": [2.99, 2.99, -11.6, -6.1, -2.3], "optB88-vdW": [2.63, 2.63, -7.7, -3.0, 0.4], "RPBE": [1.26, 1.26, 6.9, 9.1, 10.7], "log10_prefactor": 20.2}, {"step": "2 H* → H2*", "note": "Its top is the highest of several saddles.", "rev-vdW-DF2": [0.57, 0.78, 5.4, 6.9, 7.9], "r²SCAN+rVV10": [0.86, 0.87, 4.4, 6.1, 7.3], "optB88-vdW": [0.44, 0.78, 5.5, 7.0, 8.0], "RPBE": [0.36, 0.74, 5.8, 7.3, 8.3], "bonds_at_the_saddle": "H–H 1.26 Å", "log10_prefactor": 13.8}, {"step": "H2* → H2(g)", "rev-vdW-DF2": [0.04, 0.04, 11.8, 11.7, 11.6], "r²SCAN+rVV10": [0.04, 0.04, 11.8, 11.7, 11.6], "optB88-vdW": [0.05, 0.05, 11.6, 11.6, 11.5], "RPBE": [-0.01, 0.0, 12.3, 12.1, 11.9], "log10_prefactor": 12.0}, {"step": "Ni* → Ni(s)", "reaction_energy_eV": {"rev-vdW-DF2": -0.96, "r²SCAN+rVV10": -1.2, "optB88-vdW": -0.92, "RPBE": -0.87}}, {"step": "5/2 NiAl(s) → 1/2 Ni5Al3(s) + Al*", "times": "3/5", "reaction_energy_eV": {"rev-vdW-DF2": 1.19, "r²SCAN+rVV10": 1.42, "optB88-vdW": 1.12, "RPBE": 1.33}}, {"step": "3/4 Ni(s) + Al* → 1/4 Ni3Al4(s)", "times": "4/3", "reaction_energy_eV": {"rev-vdW-DF2": -1.29, "r²SCAN+rVV10": -1.4, "optB88-vdW": -1.25, "RPBE": -1.4}}, {"step": "5/11 Ni3Al4(s) → 3/11 Ni5Al3(s) + Al*", "times": "11/15", "reaction_energy_eV": {"rev-vdW-DF2": 0.96, "r²SCAN+rVV10": 1.13, "optB88-vdW": 0.93, "RPBE": 1.08}}]}, {"dose": "AlI3", "sum": "1/2 Ni5Al3(s) + AlI3(g) → 5/2 NiAl(s) + 3 I*", "steps": [{"step": "AlI3(g) → AlI3*", "rev-vdW-DF2": [-2.06, 0.0, 4.6, 4.6, 4.5], "r²SCAN+rVV10": [-2.22, 0.0, 4.4, 4.6, 4.5], "optB88-vdW": [-2.06, 0.0, 4.6, 4.6, 4.5], "RPBE": [-0.83, 0.0, 4.6, 4.6, 4.5]}, {"step": "AlI3* → AlI2* + I*, with no saddle by assumption", "note": "Many starts of AlI3* fell apart as they relaxed on the learned potential PET-MAD, so the simulation lets it split and rejoin with no saddle, beside any path that has one. DFT didn't test that.", "reaction_energy_eV": {"rev-vdW-DF2": -0.26, "r²SCAN+rVV10": -0.41, "optB88-vdW": -0.18, "RPBE": -0.27}}, {"step": "AlI2* → AlI* + I*", "rev-vdW-DF2": [-0.11, 0.09, 11.2, 11.4, 11.5], "r²SCAN+rVV10": [-0.24, 0.07, 11.5, 11.6, 11.7], "optB88-vdW": [-0.03, 0.12, 10.9, 11.1, 11.3], "RPBE": [-0.08, 0.12, 11.0, 11.2, 11.3], "bonds_at_the_saddle": "Al–I 2.90 Å", "log10_prefactor": 12.2}, {"step": "AlI* → Al* + I*", "rev-vdW-DF2": [0.5, 0.65, 5.7, 6.9, 7.7], "r²SCAN+rVV10": [0.57, 0.8, 4.0, 5.5, 6.5], "optB88-vdW": [0.56, 0.68, 5.4, 6.6, 7.5], "RPBE": [0.87, 0.96, 2.3, 4.1, 5.3], "bonds_at_the_saddle": "Al–I 2.98 Å", "log10_prefactor": 12.6}, {"step": "1/2 Ni5Al3(s) + Al* → 5/2 NiAl(s)", "reaction_energy_eV": {"rev-vdW-DF2": -1.19, "r²SCAN+rVV10": -1.42, "optB88-vdW": -1.12, "RPBE": -1.33}}]}, {"dose": "H2", "sum": "7/2 H2(g) + 3 I* + 2 O* → 2 H2O(g) + 3 HI(g)", "steps": [{"step": "H2(g) → H2*", "times": "7/2", "rev-vdW-DF2": [-0.04, 0.0, 5.8, 5.7, 5.7], "r²SCAN+rVV10": [-0.04, 0.0, 5.8, 5.7, 5.7], "optB88-vdW": [-0.05, 0.0, 5.8, 5.7, 5.7], "RPBE": [0.01, 0.01, 5.8, 5.7, 5.7]}, {"step": "H2* → 2 H*", "times": "7/2", "note": "Its top is the highest of several saddles.", "rev-vdW-DF2": [-0.57, 0.21, 8.8, 9.0, 9.2], "r²SCAN+rVV10": [-0.86, 0.01, 10.9, 10.8, 10.7], "optB88-vdW": [-0.44, 0.33, 7.5, 8.0, 8.3], "RPBE": [-0.36, 0.38, 6.9, 7.5, 7.9], "bonds_at_the_saddle": "H–H 1.26 Å", "log10_prefactor": 10.9}, {"step": "H* + I* → HI*", "times": "3", "note": "Its lowest proposed path had no saddle. Any further barrier is the height of a pose on that path over the lowest one.", "rev-vdW-DF2": [1.55, 1.55, -2.6, 0.3, 2.3], "r²SCAN+rVV10": [1.88, 1.88, -6.0, -2.6, -0.1], "optB88-vdW": [1.45, 1.45, -1.5, 1.2, 3.0], "RPBE": [1.32, 1.35, -0.4, 2.1, 3.8], "log10_prefactor": 13.9}, {"step": "HI* → HI(g)", "times": "3", "rev-vdW-DF2": [0.36, 0.36, 10.2, 10.8, 11.2], "r²SCAN+rVV10": [0.37, 0.37, 10.1, 10.7, 11.1], "optB88-vdW": [0.4, 0.4, 9.8, 10.5, 10.9], "RPBE": [-0.03, 0.0, 13.0, 13.1, 13.1], "log10_prefactor": 14.0}, {"step": "H* + O* → OH*", "times": "2", "rev-vdW-DF2": [0.37, 1.26, 0.4, 2.7, 4.3], "r²SCAN+rVV10": [0.48, 1.44, -1.5, 1.1, 2.9], "optB88-vdW": [0.4, 1.28, 0.2, 2.5, 4.2], "RPBE": [0.27, 1.21, 0.9, 3.1, 4.6], "bonds_at_the_saddle": "O–H 1.40 Å", "log10_prefactor": 13.7}, {"step": "OH* + H* → H2O*", "times": "2", "rev-vdW-DF2": [0.48, 1.05, 2.1, 4.0, 5.4], "r²SCAN+rVV10": [0.61, 1.21, 0.4, 2.6, 4.1], "optB88-vdW": [0.51, 1.06, 1.9, 3.9, 5.2], "RPBE": [0.23, 0.91, 3.6, 5.2, 6.4], "bonds_at_the_saddle": "O–H 1.40 Å", "log10_prefactor": 13.2}, {"step": "H2O* → H2O(g)", "times": "2", "rev-vdW-DF2": [0.55, 0.55, 9.9, 10.8, 11.3], "r²SCAN+rVV10": [0.64, 0.64, 8.9, 9.9, 10.6], "optB88-vdW": [0.56, 0.56, 9.9, 10.7, 11.3], "RPBE": [0.2, 0.2, 13.0, 13.1, 13.1], "log10_prefactor": 15.6}]}]}, "competing_reactions": {"fastest_steps_of_each_reactant_and_ligand": {"Ni(acac)2*": [{"step": "Ni(acac)2* → Ni(acac)* + acac*", "values": "as above"}, {"step": "Ni(acac)2* + H* → Ni(acac)* + Hacac*", "note": "Its top isn't a converged saddle, but is held where a learned potential's was.", "rev-vdW-DF2": [0.13, 0.79, 2.8, 4.5, 5.7], "r²SCAN+rVV10": [0.53, 1.47, -4.4, -1.4, 0.6], "optB88-vdW": [0.3, 0.83, 2.4, 4.1, 5.4], "RPBE": [0.54, 1.06, -0.1, 2.1, 3.6], "log10_prefactor": 11.5}, {"step": "Ni(acac)2* → Ni(acac)2(g)", "rev-vdW-DF2": [1.77, 1.77, -0.8, 2.4, 4.6], "r²SCAN+rVV10": [2.35, 2.35, -6.9, -2.7, 0.3], "optB88-vdW": [2.03, 2.03, -3.6, 0.1, 2.6], "RPBE": [-0.06, 0.0, 13.0, 13.1, 13.1], "log10_prefactor": 17.9}], "AlI3*": [{"step": "AlI3* → AlI2* + I*", "rev-vdW-DF2": [-0.26, 0.0, 13.0, 13.1, 13.1], "r²SCAN+rVV10": [-0.41, 0.0, 13.0, 13.1, 13.1], "optB88-vdW": [-0.18, 0.0, 12.9, 12.8, 12.7], "RPBE": [-0.27, 0.0, 13.0, 13.1, 13.0], "bonds_at_the_saddle": "Al–I 4.35 Å", "log10_prefactor": 13.1}, {"step": "AlI3* → AlI3(g)", "rev-vdW-DF2": [2.06, 2.06, -4.2, -0.6, 1.9], "r²SCAN+rVV10": [2.22, 2.22, -5.9, -2.0, 0.7], "optB88-vdW": [2.06, 2.06, -4.2, -0.6, 1.9], "RPBE": [0.83, 0.83, 8.9, 10.2, 11.1], "log10_prefactor": 17.5}], "H2*": [{"step": "H2* → H2(g)", "values": "as above"}, {"step": "H2* → 2 H*", "values": "as above"}], "acac*": [{"step": "acac* → CH3C(O)CC(CH3)O* + H*", "values": "as above"}, {"step": "acac* → CH3CCHC(CH3)O* + O*", "rev-vdW-DF2": [-0.13, 0.59, 5.8, 6.7, 7.4], "r²SCAN+rVV10": [-0.24, 0.52, 6.5, 7.3, 7.9], "optB88-vdW": [-0.11, 0.58, 5.9, 6.9, 7.5], "RPBE": [0.7, 1.25, -1.3, 0.9, 2.5], "bonds_at_the_saddle": "C–O 2.04 Å", "log10_prefactor": 11.9}]}, "the_precursor_alone": {"about": "One dose and purge of the precursor on the clean face at 400 °C, in rev-vdW-DF2's simulation.", "gases_given_off_less_taken_up_per_nm2": {"H2(g)": 4.3, "CH3CCH(g)": 1.5, "Ni(acac)2(g)": -1.4, "CH3CCC(CH3)O(g)": 0.63, "C2H2(g)": 0.22}, "left_on_each_nm2": {"O*": 5.0, "C2*": 1.3}, "one_of_its_routes": "3/2 NiAl(s) + Ni(acac)2(g) → 1/2 Ni5Al3(s) + 2 CH3CCC(CH3)O(g) + H2(g) + 2 O*", "steps": [{"step": "Ni(acac)2(g) → Ni(acac)2*", "values": "as above"}, {"step": "Ni(acac)2* → Ni(acac)* + acac*", "values": "as above"}, {"step": "Ni(acac)* → Ni* + acac*", "values": "as above"}, {"step": "acac* → CH3C(O)CC(CH3)O* + H*", "times": "2", "values": "as above"}, {"step": "CH3C(O)CC(CH3)O* → CH3CCC(CH3)O* + O*", "times": "2", "values": "as above"}, {"step": "CH3CCC(CH3)O* → CH3CCC(CH3)O(g)", "times": "2", "values": "as above"}, {"step": "2 H* → H2*", "values": "as above"}, {"step": "H2* → H2(g)", "values": "as above"}, {"step": "Ni* → Ni(s)", "values": "as above"}, {"step": "5/2 NiAl(s) → 1/2 Ni5Al3(s) + Al*", "times": "3/5", "values": "as above"}, {"step": "2/3 Ni(s) + Al* → 1/3 Ni2Al3(s)", "times": "3/2", "reaction_energy_eV": {"rev-vdW-DF2": -1.22, "r²SCAN+rVV10": -1.33, "optB88-vdW": -1.2, "RPBE": -1.33}}, {"step": "5/9 Ni2Al3(s) → 2/9 Ni5Al3(s) + Al*", "times": "9/10", "reaction_energy_eV": {"rev-vdW-DF2": 0.91, "r²SCAN+rVV10": 1.05, "optB88-vdW": 0.9, "RPBE": 1.02}}]}, "by_thermodynamics": {"about": "Each reactant's most favourable overall reaction by itself or with the film, whatever its rate, among the calculated solids and this network's gases, by rev-vdW-DF2's free energy at 300 °C.", "Ni(acac)2": {"reaction": "49/6 NiAl(s) + Ni(acac)2(g) → 11/6 Ni5Al3(s) + 4/3 Al2O3(s) + 13/2 C(s) + 7/2 CH4(g)", "electronic energy, and free energy at 200, 300 and 400 °C with each gas at 1 bar, in eV": {"rev-vdW-DF2": [-14.04, -14.95, -15.09, -15.22], "r²SCAN+rVV10": [-14.56, -15.47, -15.61, -15.74], "optB88-vdW": [-14.87, -15.79, -15.92, -16.05], "RPBE": [-11.12, -12.04, -12.17, -12.3]}, "agreement": "The functionals agree on the sign at 300 °C, where they differ by up to 3.75 eV, or 26% of its mean size."}, "AlI3": "none", "H2": "none"}, "decomposition_in_the_gas": {"method": "Single points in Gaussian bases in our DFT code, on PBE0-D3(BJ) structures, for the single steps that a search with the learned potential OrbMol-v2 found likeliest. Saddles have transition-state theory's rates, and bonds that break without one a ceiling, from rejoining at every collision. The rates are for 10 Pa of the vapour in 100 Pa of N2, and are forward ones alone, so less is lost where the products rejoin. Surfaces, chains and routes of several steps aren't counted, and can be far faster. Against 5 measured rates of silanes' and aluminium alkyls' eliminations at high pressure, the rates were off by a mean factor of 18.1 in ωB97M-V, 19.8 in PBE0-D3(BJ) and 86.0 in r²SCAN-D4. As free-energy barriers, in ωB97M-V, 8 differences between them of over 0.2 eV (0.68 on average) were 29% off, and 100% had the right sign. So ωB97M-V missed our pass mark (tenfold, with differences under 50% off and 85% right in sign). No transition metal's rate was checked, nor the slowing at low pressure. These rates aren't in the simulation.", "Ni(acac)2": {"fastest_at_400_°C": "Ni(acac)2 → Ni(acac)(CH3) + CH3C(O)CHCO", "doubts": ["Some of these results are doubtful; see the notes after them."], "log10 of a ceiling on the calculated channels' forward rate per second at 200, 300 and 400 °C": {"ωB97M-V": [-10.2, -6.0, -3.0], "PBE0-D3(BJ)": [-9.4, -5.3, -2.4], "r²SCAN-D4": [-10.0, -4.3, -0.3], "ωB97M(2)": [-12.4, -6.2, -1.9], "CCSD(T)": [-10.5, -4.7, -0.6]}, "notes_on_the_results": {"doubts": ["The fastest channel, Ni(acac)2 → Ni(acac)(CH3) + CH3C(O)CHCO, needs a change of spin, so its real rate may be lower by many powers of ten.", "ωB97M-V's barrier of Ni(acac)2 → Ni(acac)(CH3) + CH3C(O)CHCO is 31 kJ/mol above CCSD(T)'s 192 (both electronic), so the main value is unsure."]}}, "AlI3": {"fastest_at_400_°C": "AlI3 → AlI2 + I", "log10 of a ceiling on the calculated channels' forward rate per second at 200, 300 and 400 °C": {"ωB97M-V": [-21.0, -15.3, -11.3], "PBE0-D3(BJ)": [-20.9, -15.2, -11.2], "r²SCAN-D4": [-20.4, -14.8, -10.9], "ωB97M(2)": [-22.0, -16.1, -12.0], "CCSD(T)": [-21.9, -16.1, -12.0]}, "notes_on_the_results": {"doubts": ["The splitting of Al2I6 isn't counted as decomposition. In ωB97M-V, 14.1% of the formula units in 10 Pa are single AlI3 at 100 °C, and 100% at 400 °C. The total lacks their reactions with each other, and the oligomers' own channels."]}}, "H2": {"fastest_at_400_°C": "H2 → 2 H", "log10 of a ceiling on the calculated channels' forward rate per second at 200, 300 and 400 °C": {"ωB97M-V": [-39.8, -31.6, -25.8], "PBE0-D3(BJ)": [-38.0, -30.1, -24.5], "r²SCAN-D4": [-39.4, -31.3, -25.6], "ωB97M(2)": [-39.8, -31.6, -25.8], "CCSD(T)": [-40.2, -31.9, -26.1]}}}}, "simulated_growth": {"about": "Simulated every 25 °C. Growth is the metal's atoms a nm² in the last cycle, and counts from 0.15. It's unlimited, as in chemical vapour deposition, if it's over 30 or if a dose of the precursor by itself still deposits over a quarter as much after 200 to 1,900 s of it, on the shared steps, which lack any traps or routes that this cycle's add. That deposit may then still be changing, by tenfold or more. What one reactant deposits otherwise is named at about that share, and etching is a net loss of the metal. Such rates assume an endless supply of gas. Self-limited growth needn't be saturated, since the cycle may clear the residues that stop a reactant by itself. A window is where growth is self-limited, the metal's share of the deposit is within 9 at.% of the film's, the precursor doesn't go on depositing with its residues, and no foreign solid is named. One is named only if it's favoured at the end of every dose (in unlimited growth, of the precursor's), among the elements and the incomplete set of compounds, nearly all binary, that were calculated. The face also has to hold over one atom a nm² of each of its foreign elements, even if only in whole ligands, so a solid may be favoured within a window too. Of several, the one that gains most for each of its atoms is named, though another may be more stable. Wherever growth passed those tests as self-limited, up to five cycles were also run with the precursor's dose 100 times as long, and likewise with that of any co-reactant with Al or Zn. The precursor's part of a deposit is its metal, and that co-reactant's is all the rest. Unless that part was then under 4.5 atoms a nm², or under 7.5 times the usual growth, whole runs followed with the dose 10 and 100 times as long, and one that swings gives its mean. A rise from one length to the next is steep if each usual dose's length adds over 0.15 atoms a nm², and over a quarter of the usual growth. Growth doesn't count as self-limited where that part passes 45 atoms a nm² (80 for the precursor on a metal, with a co-reactant of Si or B, or with one of Al or Zn where the precursor alone deposits under 0.15) with or after a steep rise, even if it then levels off. Where the hundredfold dose gave under 45, but over 13.5 and over 22.5 times the usual growth, a dose 1,000 times as long was run too, which counts only if its own rise is steep. All those runs start from the clean face, which a longer dose can poison sooner, so a rise can be missed. The amounts are given up to 400 °C, and not for the further runs. All four functionals put every checked deposition from a halide, a carbonyl or RuO4 too far uphill, by about half of its enthalpy's mean size, so a lack of growth, or etching, may be false even where they agree.", "doubt": "The precursor's carbon has no sink in the model's main runs, so any that stays shuts the face, and limits the growth by assumption. A lack of deposition by the precursor alone, or a window's upper end, is therefore no sign that it's stable. In the other limit, if its carbon can also become graphite with no barrier, which may be too easy, the precursor alone still stops up to 650 °C in rev-vdW-DF2. Other residues, or fragments that don't reach bare C, can still shut the face, so that is no sign of stability either. Near or below the simulated amounts of O*, DFT's layers rebuild the face or react, so their saturation is unsure, and a real face may go on reacting.", "rev-vdW-DF2": {"outcomes": {"50 to 475 °C": "no growth of NiAl, with solid Al2O3 favoured", "500 to 625 °C": "self-limited growth, with solid Al2O3 favoured", "650 °C": "self-limited growth"}, "°C": [100, 150, 200, 250, 300, 350, 400], "Ni in a cycle": [0, 0.016, 0, 0, 0, 0.0051, 0.02], "Al in a cycle": [0, 0, 0.013, 0, 0, 0, 0.018], "Ni from the precursor alone, with no sink for its carbon": [0, 0.018, 0, 0, 0, 0, 0], "Ni from the precursor alone, if its residues can form solids, and its carbon graphite, with no barrier": [0, 0.019, 0, 0, 0, 0, 0], "still_changing_in_the_last_cycle": "150 °C", "C left in broken ligands by its first dose": [11, 9.0, 7.5, 5.0, 5.5, 5.7, 5.9], "at_400_°C_where_the_cycles_give_no_growth": {"left_on_each_nm2": {"O*": 11, "I*": 1.7}, "most_limiting_step": "OH* + H* → H2O*, in the dose and purge of H2. Its barrier on the bare face is 1.05 eV. Made ten times faster both ways, it raises the growth a few cycles later from 0.02 to 0.11, the most of 18 tried that pile up no residue. Over the last 20 of 200 more cycles the mean growth is 0.11 with that haste, and 0.02 without."}}, "r²SCAN+rVV10": {"outcomes": {"50 to 450 °C": "no growth of NiAl, with solid Al2O3 favoured", "475 to 650 °C": "self-limited growth, with solid Al2O3 favoured"}, "°C": [100, 150, 200, 250, 300, 350, 400], "Ni in a cycle": [0, 0.0071, 0, 0, 0, 0.0077, 0.035], "Al in a cycle": [0, 0, 0, 0.0072, 0, 0.0078, 0.036], "Ni from the precursor alone, with no sink for its carbon": [0, 0, 0, 0, 0, 0, 0], "Ni from the precursor alone, if its residues can form solids, and its carbon graphite, with no barrier": [0, 0, 0, 0, 0.027, 0, 0], "still_changing_in_the_last_cycle": "275 °C", "C left in broken ligands by its first dose": [9.8, 11, 9.9, 7.3, 7.7, 7.6, 7.4], "at_400_°C_where_the_cycles_give_no_growth": {"left_on_each_nm2": {"O*": 13, "I*": 4.1, "Al*": 0.11}, "most_limiting_step": "OH* + H* → H2O*, in the dose and purge of H2. Its barrier on the bare face is 1.21 eV. Made ten times faster both ways, it raises the growth a few cycles later from 0.035 to 0.087, the most of 20 tried that pile up no residue. Over the last 20 of 200 more cycles the mean growth is 0.087 with that haste, and 0.035 without."}}, "optB88-vdW": {"outcomes": {"50 to 625 °C": "no growth of NiAl, with solid Al2O3 favoured", "650 °C": "etching, with solid Al2O3 favoured; a dose converts or removes nearly all of the main solid within reach, so the amounts may depend on that assumed depth"}, "°C": [100, 150, 200, 250, 300, 350, 400], "Ni in a cycle": [0, 0, 0, 0.0055, 0, 0, 0], "Al in a cycle": [0, 0, 0.016, 0.006, 0, 0, 0], "Ni from the precursor alone, with no sink for its carbon": [0, 0.011, 0, 0, 0, 0, 0], "Ni from the precursor alone, if its residues can form solids, and its carbon graphite, with no barrier": [0, 0.017, 0, 0, 0, 0.0084, 0], "still_changing_in_the_last_cycle": "125, 225 and 300 °C", "earlier_cycles_that_did_grow_where_the_last_doesn't,_if_ten_or_more": {"150 °C": 13}, "C left in broken ligands by its first dose": [9.8, 9.5, 7.4, 5.0, 6.0, 6.9, 7.1], "at_400_°C_where_the_cycles_give_no_growth": {"left_on_each_nm2": {"O*": 12, "I*": 1.3}, "most_limiting_step": "OH* + H* → H2O*, in the dose and purge of H2. Its barrier on the bare face is 1.06 eV. Made ten times faster both ways, it raises the growth a few cycles later from 0.0038 to 0.0081, the most of 17 tried that pile up no residue. Over the last 20 of 200 more cycles the mean growth is 0.022 with that haste, and 0.0033 without."}}, "RPBE": {"outcomes": {"50 to 425 °C": "no growth of NiAl", "450 to 475 °C": "no growth of NiAl, with solid Al2O3 favoured", "500 to 525 °C": "etching, with solid Al2O3 favoured", "550 °C": "etching, with solid Al2O3 favoured; a dose converts or removes nearly all of the main solid within reach, so the amounts may depend on that assumed depth", "575 to 650 °C": "etching; a dose converts or removes nearly all of the main solid within reach, so the amounts may depend on that assumed depth"}, "°C": [100, 150, 200, 250, 300, 350, 400], "Ni in a cycle": [0, 0, 0, 0, 0, 0, 0], "Al in a cycle": [0, 0, 0, 0, 0, 0, 0], "Ni from the precursor alone, with no sink for its carbon": [0, 0, 0, 0, 0, 0, 0], "Ni from the precursor alone, if its residues can form solids, and its carbon graphite, with no barrier": [0, 0, 0, 0, 0, 0, 0], "C left in broken ligands by its first dose": [0, 0, 0, 0, 0, 0, 0], "at_400_°C_where_the_cycles_give_no_growth": {"left_on_each_nm2": {"O*": 0.64, "Ni*": 0.072}, "most_limiting_step": "The face is still slowly filling with O, of which the doses remove less than they bring."}}, "rev-vdW-DF2, if every adsorbate crowds every other": {"50 to 100 °C": "no growth of NiAl, with solid C favoured", "125 to 525 °C": "no growth of NiAl, with solid Al2O3 favoured", "550 to 650 °C": "self-limited growth, with solid Al2O3 favoured"}, "rev-vdW-DF2, if a metal atom can join or leave the film with one halogen, as at a kink": {"50 to 475 °C": "no growth of NiAl, with solid Al2O3 favoured", "500 to 625 °C": "self-limited growth, with solid Al2O3 favoured", "650 °C": "self-limited growth"}}, "one_simulated_cycle": {"about": "Cycle 18 of rev-vdW-DF2's simulation at 500 °C, on each nm². Only the largest amounts are given.", "doses": [{"dose": "Ni(acac)2", "gases_given_off_less_taken_up": {"CH3CCC(CH3)O(g)": 0.36, "H2(g)": 0.18, "Ni(acac)2(g)": -0.18}, "left_after_its_purge": {"O*": 10}, "change_in_solids": {"NiAl(s)": -0.27, "Ni5Al3(s)": 0.088}}, {"dose": "AlI3", "gases_given_off_less_taken_up": {"AlI3(g)": -26, "AlI(g)": 26, "I2(g)": 21, "I(g)": 5.7}, "left_after_its_purge": {"O*": 10, "I*": 4.2}, "change_in_solids": {"NiAl(s)": 0.4, "Ni5Al3(s)": -0.079}}, {"dose": "H2", "gases_given_off_less_taken_up": {"HI(g)": 4.2, "H2(g)": -2.5, "H2O(g)": 0.36}, "left_after_its_purge": {"O*": 10}, "change_in_solids": {}}]}, "simulated_window_up_to_400_°C": {"rev-vdW-DF2": "none", "r²SCAN+rVV10": "none", "optB88-vdW": "none", "RPBE": "none", "agreement": "No functional has one.", "rev-vdW-DF2, if every adsorbate crowds every other": "none", "rev-vdW-DF2, if a metal atom can join or leave the film with one halogen, as at a kink": "none"}}